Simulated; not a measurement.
{"formula": "CaNi12", "space_group": "I4/mmm", "property": "orbital make-up of the electronic states", "method": {"name": "r²SCAN, with Löwdin's projections of the states", "program": "our DFT code", "known_error": "In our tests on 61 crystals, our DFT code and VASP agreed within 0.05 eV on a centre and 1 point on a share nine times in ten, but another choice of orbitals often changes a share by 10 to 60% of itself, and typically moves a centre by 0.1 eV, or by 0.3 for an early metal's d and 0.7 for a metal's p."}, "notes": ["Our DFT code projects the states on free atoms' orbitals, made orthogonal by Löwdin's method, and our own script averages over energy, so counts and shares are approximate.", "A shell's centre is the mean energy of the middle 80% of its filled states, over all its element's atoms, and its marks are the means around their 10% and 90% points. Its count includes its share of the bonds, so a formally empty shell has one too.", "Energies are from the Fermi level, and states are counted down to −12 eV. A shell may have gaps between its marks, so its centre is a mean and needn't be a level. Weight in a distant band can pull a mark far out, and the centre too.", "Densities of states are of both spins, and are converged to about 5%, except beside narrow peaks and in dips. Those at the Fermi level are averaged over about 0.1 eV, so beside a steep edge they take in its tail.", "The rest of the states lies in shells that aren't named, such as most elements' outer s, or in no orbital, as between the atoms. Most metals' empty p shells aren't projected on, so their neighbours' counts and shares take in part of that weight.", "The empty d shell of Ca is projected on for the shares, and not for the counts.", "The d shell of Ca is wide enough to take in part of the neighbours' states, so its weight at the Fermi level can be too high.", "The remaining notes are on the crystal's structure and ground state.", "r²SCAN can give a metal moments that are too large, or that the real one lacks, and can choose the wrong order."], "structure": {"cell": {"a": 8.169, "c": 4.633}, "sites": [["Ca", "2a", 0, 0, 0], ["Ni", "8f", 0.25, 0.25, 0.25], ["Ni", "8i", 0.3564, 0, 0], ["Ni", "8j", 0.2722, 0.5, 0]], "relaxed_in": "r²SCAN", "starting_structure": "a calculated one from the Alexandria database"}, "values": {"filled_shells": {"Ni 3d": {"electrons_per_atom": 8.8, "centre_eV": -2.29, "lower_mark_eV": -4.1, "upper_mark_eV": -0.7}}, "states_at_the_fermi_level_per_eV_per_atom": 1.21, "mean_states_per_eV_per_atom_in_ranges_from_the_fermi_level": {"−1.5 to 0 eV": 1.77, "−0.3 to 0 eV": 0.95, "0 to 0.3 eV": 1.47, "0 to 1.5 eV": 0.65}, "shares_at_the_fermi_level_percent": {"Ni 3d": 92, "Ca 3d": 1, "the rest": 8}, "states_at_the_fermi_level_per_eV_per_atom_of_its_element": {"Ca 3d": 0.12, "Ni 3d": 1.2}}, "ground_state": {"method": "r²SCAN", "program": "our DFT code", "energy_above_hull_meV_per_atom": 43, "magnetic_order": "ferromagnetic"}, "notes_on_the_results": {"notes": ["Within 1.5 eV of the Fermi level the density of states, per eV and atom and averaged over about 0.1 eV, is highest (2.89) at −1.35 eV. Within 1.5 eV of the Fermi level it is lowest (0.33) at the upper end of that range."]}, "run_times": {"this_property": ["Our DFT code, r²SCAN single point with density of states, 2 runs (13 atoms, 9×9×9 k-mesh, 16×16×16 k-mesh for the density of states, spin-polarised): 97 to 99 s each on 16 vCPUs (AMD EPYC).", "Of these, the runs added for the analysis of the shells (methods run: r²SCAN) used 26 vCPU-minutes.", "Of these, the runs added for the analysis of the Fermi level (methods run: r²SCAN) used 26 vCPU-minutes.", "A calculation may also rest on runs that weren't added for it."]}}